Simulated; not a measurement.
{"formula": "Na2CuBe2O4", "space_group": "C2/m", "property": "effective masses", "method": {"name": "r²SCAN without spin–orbit coupling or phonons, as the bare bands' conductivity masses, averaged over each edge's carriers at 300 K", "program": "The DFT code and BoltzTraP2 26.3.1"}, "notes": ["A carrier's mass is the harmonic mean over directions.", "The distance to the next band is the least at one k-point, among the states within 0.1 eV of the edge.", "The masses are averaged over magnetic domains.", "The moments are held in their order, which a real crystal may have lost at 300 K. Another order, even of nearly the same energy, can halve or double a heavy mass.", "Values are capped at 50 mₑ. A heavier mass is only rough, and the interpolation's noise can make it far too light.", "The magnetic cell is 4 times as large as the crystal's primitive cell. That folds the bands, so the next band can be the same one, brought from another wavevector.", "The remaining notes are on the crystal's structure and ground state.", "r²SCAN binds monovalent Cu in oxides too weakly against divalent Cu and the metal, by about 0.1 eV for each Cu atom in our test against measurement. So it makes Cu₂O unstable against CuO and Cu, though the real one is stable.", "r²SCAN can choose the wrong magnetic order, or give one to a crystal that really has none."], "caution": "Some of these results are doubtful; see the notes after them.", "structure": {"cell": {"a": 13.62, "b": 2.83, "c": 5.05, "beta": 94.68}, "sites": [["Na", "4i", 0.1496, 0, 0.5765], ["Cu", "2a", 0, 0, 0], ["Be", "4i", 0.3115, 0, 0.9655], ["O", "4i", 0.2211, 0, 0.1865], ["O", "4i", 0.4184, 0, 0.1233]], "relaxed_in": "r²SCAN", "starting_structure": "a calculated one from the Alexandria database"}, "values": {"electron_mass_mₑ": 27, "electron_masses_by_direction_mₑ": {"at 2° from a": 17, "along b": 20, "at 2° from the normal to the ab plane": "over 50"}, "electron_density_of_states_mass_mₑ": 18, "effective_density_of_conduction_states_at_300_K_per_cm3": 2e+21, "distance_to_the_next_conduction_band_of_its_spin_eV": 0.01, "hole_mass_mₑ": 15, "hole_masses_by_direction_mₑ": {"along a": 9.7, "along b": 10, "normal to the ab plane": "over 50"}, "hole_density_of_states_mass_mₑ": 15, "effective_density_of_valence_states_at_300_K_per_cm3": 1.4e+21, "distance_to_the_next_valence_band_of_its_spin_eV": 0.09}, "ground_state": {"method": "r²SCAN", "program": "dft", "energy_above_hull_meV_per_atom": 33, "magnetic_order": "antiferromagnetic"}, "notes_on_the_results": {"notes": ["Electrons: 17.3 mₑ at 2° from a, 19.5 along b and 500 at 2° from the normal to the ab plane, with a harmonic mean of 27.0. Their density-of-states mass, with all bands and valleys, is 18.5 mₑ. At the edge's own wavevector, the next band of its spin lies 0.17 eV higher. Among the states within 0.1 eV of the edge, that vertical distance falls to about 0.01 eV.", "Holes: 9.71 mₑ along a, 10.4 along b and 220 normal to the ab plane, with a harmonic mean of 14.7. Their density-of-states mass, with all bands and valleys, is 14.6 mₑ. At the edge's own wavevector, the next band of its spin lies 0.17 eV lower. Among the states within 0.1 eV of the edge, that vertical distance falls to about 0.09 eV.", "The gap of these bands, 1.72 eV, is well under HSE06's, 3.73, but HSE06 can overstate the gaps of such compounds, so either may be the nearer.", "The remaining notes are on the crystal's structure and ground state.", "Without a U, the gap in r²SCAN of a compound with moments on an open d shell can be several times too narrow."], "on_the_method": {"known_error": "We have no test on magnets or on bands as narrow as its electrons' and holes', whose masses depend strongly on the functional, and whose real carriers often hop as small polarons."}}, "run_times": {"this_property": ["r²SCAN single point with band energies, 6 runs (36 atoms, 160 k-points, spin-polarised): from 31 s (bands at 1 k-point) to 2.5 min (bands at 320 k-points) on 16 vCPUs, summing to 8.5 min.", "BoltzTraP2, band interpolation and Boltzmann transport (36 atoms, 8 bands, 390 irreducible k-points): 7 s on 4 vCPUs (Intel Xeon).", "Together these used 2.3 vCPU-hours."]}}